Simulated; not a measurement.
{"formula": "Ca2MgIn5", "space_group": "I4/mmm", "property": "plasma frequency and Fermi velocity", "method": {"name": "r²SCAN", "program": "The DFT code and BoltzTraP2 26.3.1", "known_error": "In our tests on 28 metals, its plasma frequencies missed the measured ones by 13% in the median and were mostly too high, most of all in the magnets Fe and FeSn, at 1.7 and 2.6 times the measured."}, "notes": ["BoltzTraP2 interpolated the bands from 641 irreducible k-points. The sums over the Fermi surface are at 300 K, without spin–orbit coupling. The plasma frequency is Drude's, unscreened. All electrons are taken to have one mean free path λ, which isn't calculated. Correlations that make electrons heavier are left out."], "structure": {"cell": {"a": 6.628, "c": 9.218}, "sites": [["Ca", "4c", 0, 0.5, 0], ["Mg", "2a", 0, 0, 0], ["In", "2b", 0, 0, 0.5], ["In", "8f", 0.25, 0.25, 0.25]], "relaxed_in": "r²SCAN", "starting_structure": "a calculated one from the Alexandria database"}, "values": {"plasma_frequency_eV": 6.09, "rms_fermi_velocity_1e5_m_per_s": 9.48, "resistivity_times_mean_free_path_1e-16_ohm_m2": 13.5, "lowest_plasma_frequency_eV": 5.7, "highest_plasma_frequency_eV": 6.28, "resistivity_times_mean_free_path_along_best_axis_1e-16_ohm_m2": 13.0, "resistivity_times_mean_free_path_along_worst_axis_1e-16_ohm_m2": 14.6}, "ground_state": {"method": "r²SCAN", "program": "dft", "energy_above_hull_meV_per_atom": 85, "magnetic_order": "none"}, "notes_on_the_results": {"notes": ["The plasma frequency is 6.28 eV in the ab plane and 5.70 along c, with a root mean square of 6.09. On their own k-mesh, these sums have 0.40 states per eV and atom at the Fermi level.", "The resistivity times λ is 13.0 × 10⁻¹⁶ Ω m² in the ab plane and 14.6 along c, with a harmonic mean of 13.5."]}, "run_times": {"this_property": ["r²SCAN single point with band energies, 2 runs (8 atoms, 6×6×6 k-mesh): 13 s (bands at 40 k-points) and 20 s (bands at 102 k-points) on 4 vCPUs (AMD EPYC).", "r²SCAN single point with band energies, 5 runs (8 atoms, 6×6×6 k-mesh): from 9 s (bands at 244 k-points) to 13 s (bands at 320 k-points) on 16 vCPUs (AMD EPYC), summing to 54 s.", "BoltzTraP2, band interpolation and Boltzmann transport, 4 runs (8 atoms): from 14 s (7 bands, 244 irreducible k-points) to 18 s (7 bands, 102 irreducible k-points) on 4 vCPUs (AMD EPYC), summing to 61 s.", "Together these used 21 vCPU-minutes."]}}